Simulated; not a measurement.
{"formula": "Hf6FeTe2", "space_group": "P-62m", "property": "magnetic ordering temperature, exchange couplings and magnons", "method": {"name": "r²SCAN linear response, with a classical Monte Carlo", "program": "The DFT code and UppASD 6.0.2"}, "notes": ["The spins are turned slightly, with all the electrons free to relax, and the energy is mapped on E = −Σ J e·e over pairs of unit vectors, so a positive J favours parallel spins.", "The Curie–Weiss temperature is much rougher than an ordering temperature, and can have the wrong sign where couplings compete.", "A coupling's neighbours are the number of such pairs that an atom of its first site has, on average.", "An element's sites are numbered as they come in the structure.", "The values leave out spin–orbit coupling.", "The remaining notes are on the crystal's structure and ground state.", "r²SCAN can give a metal moments that are too large, or that the real one lacks, and can choose the wrong order."], "caution": "Some of these results are doubtful; see the notes after them.", "structure": {"cell": {"a": 7.737, "c": 3.539}, "sites": [["Hf", "3f", 0.3993, 0, 0], ["Hf", "3g", 0.7589, 0, 0.5], ["Fe", "1a", 0, 0, 0], ["Te", "2d", "1/3", "2/3", 0.5]], "relaxed_in": "r²SCAN", "starting_structure": "a calculated one from the Alexandria database"}, "values": {"curie_temperature_K": 132, "mean_field_temperature_K": 222, "curie_weiss_temperature_K": 222, "model_keeps_the_order": true, "magnon_bandwidth_meV": 292, "spin_wave_stiffness_meV_Å2": 775, "exchange_stiffness_pJ_per_m": 1.1, "mean_spins_with_what_they_induce_μB": {"Fe": 0.65}, "chief_couplings": [{"pair": "Fe–Fe", "distance_Å": 3.54, "neighbours": 2, "J_meV": 20.4}, {"pair": "Fe–Fe", "distance_Å": 7.08, "neighbours": 2, "J_meV": 3.9}, {"pair": "Fe–Fe", "distance_Å": 7.74, "neighbours": 6, "J_meV": 0.8}, {"pair": "Fe–Fe", "distance_Å": 8.51, "neighbours": 12, "J_meV": 0.19}, {"pair": "Fe–Fe", "distance_Å": 14.16, "neighbours": 2, "J_meV": -2.0}]}, "ground_state": {"method": "r²SCAN", "program": "dft", "energy_above_hull_meV_per_atom": 28, "magnetic_order": "ferromagnetic", "kind_of_order_is_decided_in_this_method": false}, "notes_on_the_results": {"notes": ["In this calculation it is a metal. The moment on Hf2 (0.15 μB) counts as induced, and not as a spin. Induced moments are by Hirshfeld's partitioning.", "All of one atom's couplings add up to: Fe +57.3 meV. The model fades them out between 12 and 24 Å, and each sum is of the faded ones, though the chief couplings are given whole.", "In the model this order is stable against every small turn, so no spiral, canting or other order lies lower.", "Moments this small change their size as they turn, which the model leaves out, so the temperatures may be wrong by a factor of two or more.", "The magnons are from linear spin-wave theory without anisotropy. Their stiffness is the geometric mean of three principal values that run from 350 to 1200 meV Å². The higher magnons would be broadened by the electrons' spin flips. The model holds these small moments at a fixed size, so its magnons may be far off.", "The response is on a k-mesh of 686 points, with a smearing of 0.1 eV.", "A metal's distant couplings converge slowly. In our test on 142 metals of up to 16 atoms, by the force theorem, a k-mesh 1.5 times as fine, with the couplings faded out by 36 Å, changed the mean-field temperature by a median 1%. It changed those stiffnesses and magnon speeds that we would give as values by a median 3%, and one in ten by over 14%, and it reversed the order's stability against small turns in 9 of the metals.", "The remaining notes are on the crystal's structure and ground state.", "The magnetic order is undecided, since the lowest states are too close to rank with confidence."]}, "run_times": {"this_property": ["r²SCAN single point (9 atoms, 128 k-points, spin-polarised, light settings): 24 s on 4 vCPUs (Intel Xeon).", "r²SCAN single point with exchange couplings (9 atoms, 686 k-points, spin-polarised): 9.6 min on 16 vCPUs (Intel Xeon).", "UppASD, classical Heisenberg Monte Carlo temperature scan with the model's ground state and spin waves (1 spin and 162 couplings per cell, supercells of some thousands of spins): 2.6 min on 2 vCPUs (AMD EPYC).", "Together these used 2.7 vCPU-hours."]}}